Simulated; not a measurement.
{"material": "amorphous Ge₄₂As₂₈Se₃₀", "nominal_atomic_percent": {"As": 28.0, "Ge": 42.0, "Se": 30.0}, "how_its_cells_were_made": "A learned potential (a NEP) cooled 6 melts of about 100 atoms (starting temperature 1200 K) at 0.7 K/ps, under 0.3 GPa, and another, PET-MAD, annealed them. VASP, in r²SCAN+rVV10 without spin, then relaxed each glass's atoms and volume at 0 K. The melts were cooled under a load, which was chosen to bring six trial glasses near their measured densities. So fast a quench leaves more disorder than a real glass has, and the composition may really crystallise or unmix.", "cells": 6, "density": {"method": "The volume that VASP's r²SCAN+rVV10 gave after the learned potential's quench.", "known_error": "It was about 4% under the measured density in 32 chalcogenide glasses and films.", "g_per_cm3": 4.88}, "thermal_conductivity": {"method": "Calculated by the harmonic theory of Allen and Feldman, in r²SCAN+rVV10 without spin, by our plane-wave PAW DFT code. That relaxed each cell's atoms again at its volume, to 0.003 eV/Å, and found its force constants by perturbation theory, at 300 eV and Γ. They were interpolated to 4×4×4 wavevectors, with the long-ranged forces of the Born charges. Those forces are left out in cells 4, 5 and 6, and the levels there are smeared by 0.05 eV. A mode's diffusivity sums its couplings to the others by the heat flux, and we gave that sum's delta function a Gaussian's standard deviation of 0.46 to 0.5 meV, which is four spacings of the lower half of the modes. The modes have Bose–Einstein statistics, and the structure is frozen at every temperature. Anharmonicity, the long free paths of sound waves, any electrons' heat and a film's interfaces are left out.", "known_error": "It usually reads low, and it failed its check on changes. For about 35 chalcogenide glasses and films at room temperature, it gave a median of about 0.75 of the measured value, and 0.6 to 1.15 for eight in ten. Most bulk selenides read about 0.7, as did Ge₂Sb₂Te₅, the best-measured film, while one laboratory's films and two Te-rich glasses mostly read high. It followed the changes among bulk Ge–Ga–Se glasses, but among like tellurides it did worse than assuming none. Other temperatures are unchecked, and many such glasses soften or crystallise below 600 K.", "numerical_tests": "In tests on about ten chalcogenide cells, another k-point moved the value at 300 K by up to 4%, and the recommended 500 eV by about 1% at most. Leaving out the Born charges' forces lowered it by 2 to 6%. VASP's force constants, with our own sum, gave 7% more in one cell. Twice the atoms moved GeSe₂'s by −1 ± 3%.", "at_300_k_w_per_m_k": 0.216, "its_standard_error_over_the_cells": 0.004, "by_cell_at_300_k_w_per_m_k": {"1": 0.208, "2": 0.232, "3": 0.215, "4": 0.206, "5": 0.226, "6": 0.21}, "thermal_diffusivity_at_300_k_mm2_per_s": 0.141, "by_temperature_w_per_m_k": {"100 K": 0.189, "150 K": 0.204, "200 K": 0.211, "250 K": 0.214, "300 K": 0.216, "400 K": 0.218, "500 K": 0.219, "600 K": 0.219}, "notes_on_the_results": {"cautions": ["Cell 6: Its response to a field was very uneven, or off by over 10% by the program's estimate, so it was run again without the field."]}}, "minimum_thermal_conductivity": {"method": "Cahill and Pohl's formula, for comparison, with the speeds of sound from Voigt's averages of VASP's r²SCAN+rVV10 elastic constants. For those a learned potential proposed how the ions follow a strain.", "known_error": "It reads high. For about 35 chalcogenides, the value at 300 K was a median 1.3 times the measured one, and 1.1 to 2.1 for eight in ten. Such cells' Young's moduli average about 14% under the measured ones, so the speeds are probably a little low.", "longitudinal_and_transverse_speeds_km_per_s": [3.12, 1.77], "at_300_k_w_per_m_k": 0.41, "at_high_temperature_w_per_m_k": 0.43}, "thermodynamics": {"method": "Our harmonic sums over the same r²SCAN+rVV10 modes of our DFT code, at constant volume.", "known_error": "They weren't checked against measurements. They leave out anharmonicity, expansion, the glass transition and the configurational entropy.", "heat_capacity_j_per_g_k": {"100 K": 0.221, "150 K": 0.27, "200 K": 0.294, "250 K": 0.306, "300 K": 0.314, "400 K": 0.321, "500 K": 0.325, "600 K": 0.327}, "vibrational_entropy_at_300_k_j_per_k_and_mole_of_atoms": 37.8, "zero_point_energy_mev_per_atom": 28.6}, "vibrations": {"method": "Our sums over the same harmonic r²SCAN+rVV10 modes and Allen–Feldman diffusivities of our DFT code, with the cells pooled. A participation ratio is 1 where all atoms share a mode's energy equally.", "known_error": "They weren't checked against measurements. In four cells of various glasses, VASP's wavenumbers agreed within about 5 cm⁻¹ (root mean square). So small a cell describes the lowest band poorly, and overstates a localised mode's participation ratio.", "columns": ["per cent of the modes", "their mean diffusivity in mm²/s", "per cent of the conductivity at 300 K", "their mean participation ratio at Γ", "per cent of the infrared intensity at Γ, by the Born charges of cells 1, 2 and 3"], "by_wavenumber_per_cm": {"0 to 20": [0.7, 1.12, 6.0, 0.16, 0.2], "20 to 40": [4.7, 0.419, 14.9, 0.43, 0.9], "40 to 60": [8.6, 0.298, 19.0, 0.47, 2.6], "60 to 80": [10.6, 0.239, 18.8, 0.49, 3.9], "80 to 100": [11.2, 0.186, 15.4, 0.51, 5.1], "100 to 120": [8.5, 0.14, 8.7, 0.47, 4.6], "120 to 140": [5.1, 0.097, 3.6, 0.37, 4.2], "140 to 160": [3.6, 0.068, 1.8, 0.26, 5.7], "160 to 180": [5.5, 0.061, 2.4, 0.27, 7.7], "180 to 200": [5.5, 0.051, 2.0, 0.24, 8.0], "200 to 220": [6.2, 0.034, 1.5, 0.19, 8.1], "220 to 240": [8.6, 0.035, 2.0, 0.22, 13.4], "240 to 260": [9.4, 0.038, 2.4, 0.24, 15.1], "260 to 280": [7.4, 0.029, 1.4, 0.18, 13.9], "280 to 300": [3.7, 0.014, 0.3, 0.09, 5.5], "300 to 320": [0.7, 0.002, 0.0, 0.04, 1.1]}}, "dielectric_response": {"method": "Perturbation theory in r²SCAN+rVV10 by our DFT code, on one shifted k-point, with the ions' part from the harmonic modes at Γ. One soft mode can dominate that part in a cell, so these are medians over cells 1, 2 and 3.", "known_error": "These weren't checked against measurements, and defect levels in a quenched cell's gap can inflate them. In 99 chalcogenide cells the electronic constant was a median 6% above that of a method in VASP, and the static one 9%. In cells 1, 2 and 3, the program warned that the k-points may be too few for this response.", "electronic_dielectric_constant": 14.9, "static_dielectric_constant": 21.8, "mean_born_charges_e": {"As": -0.46, "Ge": 1.64, "Se": -2.06}}, "run_times": ["r²SCAN+rVV10 relaxation, perturbation theory with a field and Allen–Feldman sums in our DFT code, 4 runs (100 atoms): 973 to 1,436 s each on 16 vCPUs (AMD EPYC).", "r²SCAN+rVV10 relaxation, perturbation theory and Allen–Feldman sums in our DFT code, 3 runs (100 atoms): 808 to 904 s each on 16 vCPUs (AMD EPYC, Intel Xeon)."]}